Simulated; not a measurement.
{"formula": "Zr4InC2S", "space_group": "P-6m2", "property": "Bader charges", "method": {"name": "r²SCAN, with Bader's analysis of the density", "program": "our DFT code", "known_error": "In our tests on over 100 crystals, our DFT code's and VASP's mean charges of an element differed by 0.01 e in the median, and by about 0.3 e at most, in perchlorates, where our DFT code's match a calculation with all the electrons."}, "notes": ["Sites are numbered by element in the order of the structure's list, and are given only where an element's atoms differ by 0.05 e or more.", "A Bader charge is not an oxidation state: in a salt it's usually smaller, and in an alloy it also counts how the atoms share the space.", "Our own script averages the atoms' charges, and gives any maximum of the density on a bond between two like atoms of a non-metal or metalloid to those atoms.", "Electrons between the atoms, as in an electride, count as an atom's unless the density has a maximum there."], "structure": {"cell": {"a": 3.396, "c": 13.589}, "sites": [["Zr", "2g", 0, 0, 0.365], ["Zr", "2h", "1/3", "2/3", 0.1838], ["In", "1a", 0, 0, 0], ["C", "2i", "2/3", "1/3", 0.2737], ["S", "1d", "1/3", "2/3", 0.5]], "relaxed_in": "r²SCAN", "starting_structure": "a calculated one from the Open Quantum Materials Database"}, "values": {"mean_charges_e": {"Zr": 1.7, "In": -0.96, "C": -2.23, "S": -1.4}, "charges_of_unlike_sites_e": {"Zr1": 1.81, "Zr2": 1.6}, "mean_basin_volumes_Å3": {"Zr": 13.7, "In": 29.6, "C": 15.1, "S": 21.2}}, "ground_state": {"method": "r²SCAN", "program": "our DFT code", "energy_above_hull_meV_per_atom": 0, "magnetic_order": "none"}, "run_times": {"this_property": ["Our DFT code, r²SCAN single point with Bader charges (8 atoms, 900 k-points): 27 s on 4 vCPUs (AMD EPYC)."]}}